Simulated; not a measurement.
{"formula": "Mn3InI8", "space_group": "R-3m", "property": "a calculation that gave no result", "of": {"calculation": "magnetocrystalline anisotropy", "settings": {"functional": "r2SCAN", "self-consistent": false}}, "method": {"name": "magnetocrystalline anisotropy, for the crystal as relaxed in r²SCAN+U+rVV10 (U = 1.7 eV on Mn)", "program": "dft"}, "notes": ["The remaining notes are on the crystal's structure and ground state.", "r²SCAN+U+rVV10 can choose the wrong magnetic order, or give one to a crystal that really has none."], "caution": "The crystal's structure or ground state is in some doubt; see the notes after the results.", "structure": {"cell": {"a": 8.425, "c": 20.573}, "sites": [["Mn", "9d", 0.5, 0, 0.5], ["In", "3b", 0, 0, 0.5], ["I", "6c", 0, 0, 0.2474], ["I", "18h", 0.1589, 0.8411, 0.0841]], "relaxed_in": "r²SCAN+U+rVV10 (U = 1.7 eV on Mn)", "starting_structure": "a calculated one from the Alexandria database"}, "ground_state": {"method": "r²SCAN+U+rVV10", "program": "dft", "energy_above_hull_meV_per_atom": 34, "magnetic_order": "ferromagnetic", "kind_of_order_is_decided_in_this_method": false}, "notes_on_the_results": {"notes": ["The anisotropy is not settled, since the spins' response to spin–orbit coupling comes out unstable. An unstable response may be the method's fault, or the calculated collinear order may be no minimum.", "The remaining notes are on the crystal's structure and ground state.", "The crystal's relaxation began in space group C2/m with 12 atoms in the primitive cell, and ended within 0.03 Å of the higher symmetry of space group R-3m.", "The magnetic order is undecided, since the lowest states are too close to rank with confidence.", "The ground state's Fermi level lies about 1.2 eV above a gap of about 0.5 eV, with 1 electron between them for every 12 atoms, and about 0.4 eV below a gap of about 1.0 eV, with 1 hole between them for every 12 atoms.", "The crystal comes out as a metal with its U, which suits insulators: a U favours moments, and an order of charges or orbitals that would open a gap can be missed."]}, "run_times": {"this_calculation": ["r²SCAN single point with force-theorem magnetic anisotropy (12 atoms, 105 k-points, spin-polarised): 3.5 min on 16 vCPUs (Intel Xeon).", "pymatgen, Ewald sums of magnetic dipoles: 1 s on 4 vCPUs (AMD EPYC).", "r²SCAN single point with force-theorem magnetic anisotropy, stopped by an error, 2 runs (12 atoms, 105 k-points, 840-point k-mesh for the non-self-consistent bands, spin-polarised): 3.7 to 9.1 min each on 16 vCPUs.", "r²SCAN single point with force-theorem magnetic anisotropy, stopped by an error (12 atoms, 105 k-points, 840-point k-mesh for the non-self-consistent bands, spin-polarised): 6.2 min on 32 vCPUs (Intel Xeon).", "Together these used 7.7 vCPU-hours."]}}